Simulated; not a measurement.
{"formula": "Y2ZrO5", "space_group": "Pnma", "property": "Seebeck coefficient against doping and temperature", "of": {"carriers": "electrons"}, "method": {"name": "Boltzmann equation at a constant relaxation time, on r²SCAN's bands with spin–orbit coupling", "program": "The DFT code and BoltzTraP2 26.3.1", "known_error": "In our only tests with gaps over 1 eV in r²SCAN, on three oxides and TiCoSb, whose gaps reach 2.2 eV, it fell short of all 14 measured coefficients, typically by a third. Our checks add no k-points between the lines that a note describes, so a value can occasionally be off by several times what they show, above all where many bands cross near an edge, as in a supercell."}, "notes": ["Each mass is that of one parabolic band with as many electrons and the same conductivity or Seebeck coefficient.", "The values without an axis are for grains of all orientations side by side.", "While one sign of carrier conducts, the coefficient depends on how the relaxation time changes with energy, and not on its length. The second set of values has scattering in proportion to the density of states, which in doped crystals missed measurements by more, nearly always falling short, and sometimes had the wrong sign.", "The highest power factor is sought among the dopings of 10¹⁷ to 10²¹ per cm³ that give the coefficient the carriers' own sign, and leave the Fermi level within 0.5 eV of the gap.", "Doping only moves the Fermi level in the static crystal's bands, which is crude at 10²¹ per cm³. Phonon drag and polarons are left out, and whether the crystal can be so doped or so heated isn't calculated.", "The remaining notes are on the crystal's structure and ground state.", "The gap in r²SCAN is typically 20 to 30% too narrow, by our tests."], "structure": {"cell": {"a": 9.63, "b": 6.559, "c": 5.972}, "sites": [["Y", "8d", 0.1747, 0.0015, 0.0176], ["Zr", "4c", 0.0055, 0.25, 0.5611], ["O", "4c", 0.004, 0.25, 0.9421], ["O", "4c", 0.1843, 0.25, 0.3331], ["O", "4c", 0.2926, 0.25, 0.8117], ["O", "8d", 0.0949, 0.5283, 0.6538]], "relaxed_in": "r²SCAN", "starting_structure": "a calculated one from the Alexandria database"}, "values": {"net_doping_per_cm3": [1e+18, 1e+19, 1e+20, 1e+21], "seebeck_coefficient_microvolt_per_K": {"300 K": [-463, -268, -103, -25], "600 K": [-554, -358, -173, -52], "900 K": [-609, -412, -221, -76]}, "seebeck_coefficient_with_scattering_by_density_of_states_microvolt_per_K": {"300 K": [-417, -224, -71, -8], "600 K": [-505, -309, -129, -21], "900 K": [-556, -359, -171, -34]}, "seebeck_coefficient_by_axis_microvolt_per_K": {"a": {"300 K": [-461, -267, -101, -22], "600 K": [-551, -354, -170, -48], "900 K": [-605, -408, -217, -69]}, "b": {"300 K": [-464, -270, -105, -29], "600 K": [-558, -361, -176, -58], "900 K": [-614, -417, -226, -85]}, "c": {"300 K": [-462, -268, -102, -24], "600 K": [-553, -356, -170, -48], "900 K": [-606, -408, -217, -68]}}, "conductivity_over_relaxation_time_1e18_per_ohm_m_s": {"300 K": [0.035, 0.35, 3.4, 29], "600 K": [0.034, 0.34, 3.3, 29], "900 K": [0.033, 0.33, 3.2, 28]}, "conductivity_over_relaxation_time_by_axis_1e18_per_ohm_m_s": {"a": {"300 K": [0.033, 0.33, 3.2, 26], "600 K": [0.032, 0.31, 3.0, 25], "900 K": [0.03, 0.3, 2.9, 24]}, "b": {"300 K": [0.044, 0.44, 4.3, 40], "600 K": [0.043, 0.43, 4.3, 39], "900 K": [0.042, 0.42, 4.2, 39]}, "c": {"300 K": [0.029, 0.29, 2.8, 22], "600 K": [0.028, 0.28, 2.7, 22], "900 K": [0.027, 0.26, 2.6, 21]}}, "fermi_level_above_the_conduction_band_bottom_eV": {"300 K": [-0.07, -0.01, 0.09, 0.41], "600 K": [-0.2, -0.08, 0.07, 0.4], "900 K": [-0.35, -0.17, 0.03, 0.39]}, "conductivity_mass_in_electron_masses": {"300 K": [0.79, 0.8, 0.82, 0.96], "600 K": [0.82, 0.83, 0.84, 0.98], "900 K": [0.85, 0.86, 0.87, 1.0]}, "seebeck_mass_in_electron_masses": {"300 K": [0.79, 0.79, 0.8, 0.85], "600 K": [0.8, 0.8, 0.81, 0.88], "900 K": [0.82, 0.82, 0.83, 0.88]}, "highest_power_factor_over_relaxation_time_1e10_W_per_m_K2_s": {"300 K": 3.7, "600 K": 10, "900 K": 19}, "doping_at_that_power_factor_per_cm3": {"300 K": 6e+19, "600 K": 2e+20, "900 K": 3e+20}, "seebeck_coefficient_at_that_power_factor_microvolt_per_K": {"300 K": -130, "600 K": -133, "900 K": -133}, "gap_of_these_bands_eV": 3.69}, "ground_state": {"method": "r²SCAN", "program": "dft", "energy_above_hull_meV_per_atom": 30, "magnetic_order": "none"}, "notes_on_the_results": {"notes": ["The bands have a gap of 3.69 eV, against a gap of 3.70 eV without spin–orbit coupling.", "Within 0.3 eV of their bottom, the conduction bands have minima at Γ (one valley).", "The sums count the calculated bands' states within 1.2 eV of the band edges, with BoltzTraP2's limit on the Fermi function's argument (fd._FD_XMAX) set to 60. For the second set, our script finds the mean squared velocity at each energy in bins of 0.005 meV, on up to eight randomly shifted k-meshes.", "BoltzTraP2 interpolated the bands from 468 k-points that symmetry leaves distinct, and misses further points near the edges by about 1 meV. The crystal's lattice planes lie up to 9.6 Å apart, so each k-point near a band edge was put on a line of 16 across the zone, at right angles to those planes. As a check, the sums were repeated with lines of half as many, and with a Fourier series that is smoother from one line to the next, each time with other random shifts. That changes the given tables of Seebeck coefficients and conductivities by 5% or less, with a coefficient's size taken as at least 86 μV/K and at most 500."]}, "run_times": {"this_property": ["r²SCAN+SOC single point with band energies, 3 runs (32 atoms, 24 k-points): from 28 s (bands at 18 k-points) to 79 s (bands at 79 k-points) on 16 vCPUs (AMD EPYC), summing to 2.5 min.", "r²SCAN+SOC single point with band energies, 3 runs (32 atoms, 24 k-points): from 3.2 min (bands at 123 k-points) to 8.9 min (bands at 124 k-points) on 16 vCPUs (Intel Xeon), summing to 17 min.", "BoltzTraP2, band interpolation and Boltzmann transport, 3 runs (32 atoms, 22 bands): from 23 s to 27 s (both of those: 468 irreducible k-points) on 4 vCPUs (AMD EPYC), summing to 74 s.", "BoltzTraP2, band interpolation and search for valleys (32 atoms, 22 bands, 103 irreducible k-points): 3 s on 4 vCPUs (Intel Xeon).", "Together these used 5.3 vCPU-hours."]}}